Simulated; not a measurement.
{"step": "CH2CHCH* → CHCHCH* + H*", "face": "RuAl(100)", "about": "Part of a network of reactions for the thermal atomic layer deposition of RuAl on itself. The slab was cut from the crystal at rev-vdW-DF2's lattice (a = 2.993 Å), and is 8.8 Å thick, with its lowest 57% of atoms held and Al outermost. In rev-vdW-DF2 it had the lowest surface energy of 8 endings of 5 low-index faces that aren't polar, each in its smallest cell, at chemical potentials midway between those of the film's equilibria with its two neighbouring solids. In rev-vdW-DF2's tests of this slab with Cl, CO and an adatom, a finer k-mesh than the energies' moved an energy of adsorption by up to 0.02 eV (0.9%), a wider cell (where the site was the same) by 0.02 eV (0.9%), and more held layers by 0.02 eV (1.2%), where the percentages are of those energies' mean size.", "method": "Plane-wave PAW DFT in our DFT code. rev-vdW-DF2 made the structures and vibrations, from starts that learned potentials proposed, and r²SCAN+rVV10, optB88-vdW and RPBE are single points on those structures. optB88-vdW is close kin to rev-vdW-DF2, so their agreement shows little, and RPBE has no dispersion, so it binds large fragments too weakly. A star marks what is adsorbed. Each fragment is alone in its cell on a clean face, where a film that grows is crowded and rough. Energies are electronic, with no zero-point energy unless they say so. The slab is Al48Ru36, with its lowest 48 atoms held, in a cell of 1.07 nm² by 25 Å, with a dipole correction. Its k-mesh is 2×2 shifted for structures and 3×3 for energies, which are extrapolated from a Gaussian smearing of 0.2 eV. Each energy had a search for lower electronic states. rev-vdW-DF2's also tested for a magnet, and the other methods have spin only where it found one. Wavenumbers are with the slab held still, so by the reduced mass the stretch of a bond to one of its atoms is too low, by up to about half where that atom is much the lighter. Reactants and products are each at their lowest found, and apart, from runs that aren't among those timed here. Atoms count as bonded within 1.22 times the sum of their covalent radii plus 0.1 Å, and hollows of different stacking aren't told apart.", "search": "The learned potential PET-MAD began 18 scans and 40 guesses with the bonds half made, and refined the lowest, which it also tried at 24 other places. Another learned potential climbed from 32 copies of the lowest tops. DFT tried 4 of the lowest paths, and a lower one may exist. Moves between sites and conformers are taken to be faster than the step. One calculator jumped between all these structures, which is the likely cause of any warning on its trajectory's energy.", "known_errors": ["Against 15 barriers of small molecules on Ru, Rh, Ir and NiAl, derived from measurements (three are those of functionals that match molecular beams, one of them RPBE), the mean absolute error was 0.41 eV (46% of the mean size) in rev-vdW-DF2, 0.50 (55%) in r²SCAN+rVV10, 0.35 (39%) in optB88-vdW and 0.16 (18%) in RPBE. On average rev-vdW-DF2 put the 7 from the gas 0.56 eV (77%) too low, the 5 splittings on the surface 0.29 eV (31%) too low and the 3 recombinations 0.28 eV (22%) too high. In rev-vdW-DF2, 29 differences between them of over 0.2 eV (0.87 on average) were 58% off, and 86% had the right sign. So rev-vdW-DF2 missed our pass mark (0.2 eV and 25%, with differences under 50% off and 85% right in sign). RPBE met it. Trends between faces are barely tested. No measured case had a halogen, a precursor or a large ligand, or was on Mo or a silicide.", "A random 162 steps were searched again on PET-MAD alone, about three times as hard and from another seed. In rev-vdW-DF2 its top was over 0.1 eV lower (about 14% of a typical barrier) in 24, and that much higher in 11. Only 10 of the lower ones were converged saddles that lead to the products, and those were at most 0.5 eV lower.", "As a test of the program alone, VASP made r²SCAN+rVV10 single points on the same structures for 1099 steps of smaller fragments without spin. Its barriers differed from our DFT code's by a mean 0.004 eV (0.6% of their mean size), and by at most 0.03."], "outcome": "The top is a saddle that was converged on DFT's forces, with a negative curvature along its mode. DFT relaxations from its two sides gave the structures before and after it. Those could stop at 0.05 eV/Å, so either may be a shelf and no true minimum.", "top_above_the_reactants_eV": {"rev-vdW-DF2": 1.37, "r²SCAN+rVV10": 1.52, "optB88-vdW": 1.34, "RPBE": 1.45, "range": "0.18 eV, 13% of their mean size (0.18 eV without RPBE)"}, "reaction_energy_eV": {"rev-vdW-DF2": 0.11, "r²SCAN+rVV10": 0.24, "optB88-vdW": 0.03, "RPBE": 0.18, "range": "0.21 eV, 150% of their mean size (0.21 eV without RPBE)", "signs": "too near zero to tell"}, "rates": {"about": "By transition-state theory, at kT/h over the highest in free energy of the top and the two sides, with no tunnelling, diffusion or count of equivalent paths. Where two fragments meet, a constant is per site, and is to be multiplied by both coverages. The adsorbate's atoms vibrate harmonically on a rigid slab, with imaginary modes and those under 50 cm⁻¹ raised to that, which understates the entropy of what is loosely bound.", "°C": [200, 300, 400], "forward": {"rev-vdW-DF2_zero_point_change_to_the_top_eV": -0.17, "rev-vdW-DF2_prefactor_over_the_top_at_300_°C_per_s": "8.5e+12", "log10_rate_constant_per_s": {"rev-vdW-DF2": [0.2, 2.5, 4.1], "r²SCAN+rVV10": [-1.4, 1.1, 2.9], "optB88-vdW": [0.5, 2.7, 4.3], "RPBE": [-0.8, 1.7, 3.4], "range": [1.9, 1.6, 1.4], "range_without_RPBE": [1.9, 1.6, 1.4]}}, "backward": {"rev-vdW-DF2_zero_point_change_to_the_top_eV": -0.03, "rev-vdW-DF2_prefactor_over_the_top_at_300_°C_per_s": "1.0e+13", "log10_rate_constant_per_s": {"rev-vdW-DF2": [0.0, 2.3, 3.9], "r²SCAN+rVV10": [-0.2, 2.1, 3.8], "optB88-vdW": [-0.6, 1.8, 3.5], "RPBE": [-0.2, 2.1, 3.8], "range": [0.6, 0.5, 0.4], "range_without_RPBE": [0.6, 0.5, 0.4]}}}, "in_rev-vdW-DF2": {"apart": {"CH2CHCH*": "C to 2 Al; C to 1 Al", "CHCHCH*": "C to 2 Al (×2)", "H*": "H to 1 Al"}, "along_the_path": {"before": {"eV_against_the_top_on_the_structures_mesh": -1.34, "parting_C5–H6_Å": 1.1, "bonded": "C to 2 Al; C to 1 Al"}, "top": {"eV_against_the_top_on_the_structures_mesh": 0.0, "parting_C5–H6_Å": 1.87, "bonded": "C to 2 Al; C to 1 Al; H to 1 Al"}, "after": {"eV_against_the_top_on_the_structures_mesh": -0.3, "parting_C5–H6_Å": 2.9, "bonded": "C to 2 Al; C to 1 Al; H to 1 Al"}}, "at_the_top": {"bonds_to_the_slab_Å": {"C1–Al(s)": [2.03, 2.25], "C5–Al(s)": [2.04], "H6–Al(s)": [1.67]}, "own_bonds_Å": {"C1–H2": 1.1, "C1–C3": 1.41, "C3–H4": 1.1, "C3–C5": 1.41, "C5–H7": 1.1}, "bader_charge_e": -2.27, "bader_charges_e": {"C1": -0.99, "H2": -0.02, "C3": -0.06, "H4": 0.02, "C5": -0.67, "H6": -0.57, "H7": 0.02}, "work_function_eV": {"clean": 3.36, "with_it": 3.72}, "largest_move_of_a_slab_atom_Å": 0.25, "wavenumbers_cm-1": "761i 125 199 223 323 390 470 509 624 748 826 900 1004 1071 1195 1244 1364 1562 2928 2951 2990", "structure_Å": "C1 0.00 0.00 1.78; H2 0.40 0.86 2.35; C3 -1.08 -0.64 2.43; H4 -1.34 -0.28 3.44; C5 -1.84 -1.72 1.95; H6 -0.65 -3.16 1.87; H7 -2.36 -2.31 2.72; Al(s) -1.16 0.88 0.07; Al(s) 1.11 -0.66 0.21; Al(s) -2.81 -1.56 0.15; Al(s) -0.50 -3.18 0.21"}}, "run_times": ["a search for a fragment's poses with the learned potential PET-MAD (91 atoms): 635 s on 16 vCPUs (AMD EPYC).", "a search for a step's saddles with the learned potential PET-MAD (91 atoms): 943 s on 16 vCPUs (AMD EPYC).", "rev-vdW-DF2 search for a saddle and its ends in our DFT code, with the learned potential PET-MAD choosing the steps, 2 runs (91 atoms): 697 to 806 s each on 16 vCPUs (AMD EPYC).", "rev-vdW-DF2 relaxation of a slab in our DFT code (84 atoms): 28 s on 16 vCPUs (AMD EPYC).", "rev-vdW-DF2 single point on a slab in our DFT code, with a search for lower electronic states, 3 runs (84 to 91 atoms): 19 to 361 s each on 16 vCPUs (AMD EPYC).", "r²SCAN+rVV10 single point on a slab in our DFT code, with a search for lower electronic states, 2 runs (84 to 91 atoms): 89 to 160 s each on 16 vCPUs (AMD EPYC).", "optB88-vdW single point on a slab in our DFT code, with a search for lower electronic states, 2 runs (84 to 91 atoms): 42 to 55 s each on 16 vCPUs (AMD EPYC).", "RPBE single point on a slab in our DFT code, with a search for lower electronic states, 2 runs (84 to 91 atoms): 21 to 51 s each on 16 vCPUs (AMD EPYC).", "searches for saddles and their ends with a learned potential, and not DFT (91 atoms): 19 s on one shared H100.", "rev-vdW-DF2 force constants of an adsorbate by finite differences in our DFT code, 2 runs (91 atoms): 307 to 447 s each on 16 vCPUs (AMD EPYC)."]}